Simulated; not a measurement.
{"formula": "Sr4MgV3O12", "space_group": "I4/mmm", "property": "magnetic ordering temperature, exchange couplings and magnons", "method": {"name": "r²SCAN+U (U = 1 eV on V) fit to collinear orders' energies, with a classical Monte Carlo", "program": "The DFT code and UppASD 6.0.2", "known_error": "On oxides and fluorides with a U it was mostly too low, and came within a quarter of the measured ordering temperature for 7 of 9 in our first test but only 1 of 11 in a second, where it gave 0.1 to 2 times the measured one, and it was far too high for a ferromagnetic iodide."}, "notes": ["These values belong to the calculated collinear order, which may well not be the real one, and another order would have others.", "The couplings are from the energies of collinear orders, with the relaxed crystal held. 14 runs were made, in cells of up to 80 atoms. The k-meshes have 24 to 48 points.", "The model leaves out anisotropy, which can hold a collinear order against a small gain.", "The Curie–Weiss temperature is much rougher than an ordering temperature, and can have the wrong sign where couplings compete.", "A coupling's neighbours are the number of such pairs that an atom of its first site has, on average.", "With the same couplings, quantum spins S would have mean-field and Curie–Weiss temperatures (S + 1)/S times as large as these classical ones.", "With a U the couplings and magnons may still be too strong. Classical spins order too low, which can hide that in the temperature.", "An element's sites are numbered as they come in the structure.", "The remaining notes are on the crystal's structure and ground state.", "r²SCAN+U can choose the wrong magnetic order, or give one to a crystal that really has none.", "A U can give moments to a compound with one d electron that really has none, as it does the metal SrVO₃, and VO₂, whose ions really pair.", "With a U, an order of the d orbitals can distort a crystal far more than it really does."], "caution": "Some of these results are doubtful; see the notes after them.", "structure": {"cell": {"a": 7.755, "c": 7.68}, "sites": [["Sr", "8f", 0.25, 0.25, 0.25], ["Mg", "2a", 0, 0, 0], ["V", "2b", 0, 0, 0.5], ["V", "4c", 0, 0.5, 0], ["O", "4d", 0, 0.5, 0.25], ["O", "4e", 0, 0, 0.2652], ["O", "8i", 0.2643, 0, 0], ["O", "8j", 0.2424, 0.5, 0]], "relaxed_in": "r²SCAN+U (U = 1 eV on V)", "starting_structure": "a calculated one from the Alexandria database"}, "values": {"neel_temperature_K": null, "mean_field_temperature_K": null, "curie_weiss_temperature_K": -4.9, "model_keeps_the_order": false, "magnon_bandwidth_meV": null, "mean_spins_with_what_they_induce_μB": {"V1": 1.0}, "chief_couplings": [{"pair": "V1–V1", "distance_Å": 6.69, "neighbours": 4, "spins": "opposed", "J_meV": -0.02}, {"pair": "V1–V1", "distance_Å": 6.69, "neighbours": 4, "spins": "parallel", "J_meV": -0.01}, {"pair": "V1–V1", "distance_Å": 7.68, "neighbours": 2, "spins": "opposed", "J_meV": -0.32}, {"pair": "V1–V1", "distance_Å": 7.75, "neighbours": 2, "spins": "parallel", "J_meV": -0.13}, {"pair": "V1–V1", "distance_Å": 7.75, "neighbours": 2, "spins": "opposed", "J_meV": -0.12}]}, "ground_state": {"method": "r²SCAN+U", "program": "dft", "energy_above_hull_meV_per_atom": 80, "magnetic_order": "antiferromagnetic", "kind_of_order_is_decided_in_this_method": false}, "notes_on_the_results": {"notes": ["They are fitted to E = −Σ J e·e over pairs of unit vectors, so a positive J favours parallel spins. There are 5 couplings, out to 7.8 Å, which take in those of longer bonds. The fit misses the energies by 0.00 meV per spin, where those energies span 0.96 meV per spin.", "All of one atom's couplings add up to: V1 +0.66 meV. In such a sum each counts as positive where it favours this order. In the model, parallel spins lie 0.96 meV per spin above this order, with the structure held.", "Cooled in UppASD, the model ends in a spiral or canted state, 0.24 meV per spin below this order. That gain is 42.6% of the cooled state's energy. In that state the V1–V1 pairs at 6.69 Å that are opposed in this order have a mean cosine of 0.00, and the V1–V1 pairs at 7.75 Å that are parallel in this order have a mean cosine of −1.00.", "In a classical Monte Carlo (UppASD) the cooled state orders at 3.0 K, against 4.4 K in mean field. Since that state isn't the collinear order that was calculated, neither of its temperatures is given as a value.", "The remaining notes are on the crystal's structure and ground state.", "The crystal's relaxation began in space group Im-3m with 20 atoms in the primitive cell, and didn't keep that symmetry.", "The magnetic order is undecided, since the lowest states are too close to rank with confidence.", "The gap depends on the order: in r²SCAN+U and on the same k-points, another state, with a net moment of 1.0 μB per formula unit, has a gap that is 0.09 eV narrower."]}, "run_times": {"this_property": ["r²SCAN+U single point, 14 runs (spin-polarised): from 21 s (40 atoms, 48 k-points) to 2.0 min (80 atoms, 24 k-points) on 16 vCPUs, summing to 15 min.", "UppASD, classical Heisenberg Monte Carlo temperature scan with the model's ground state (2 spins and 14 couplings per cell, supercells of some thousands of spins): 30 s on 16 vCPUs (Intel Xeon).", "Together these used 4.1 vCPU-hours."]}}